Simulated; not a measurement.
{"material": "amorphous Si₇₃Y₂₇ oxynitride with 48% N", "nominal_atomic_percent": {"N": 28.83, "O": 31.23, "Si": 29.15, "Y": 10.78}, "how_its_cells_were_made": "The learned potential PET-MAD-S 1.6 cooled 6 melts of about 99 atoms (starting temperature 3800 to 4300 K) at 84 to 95 K/ps, with its pressure corrected to DFT's, to 45% of their starting temperature, and then to 300 K in a few ps. VASP, in r²SCAN+rVV10 without spin, then relaxed each glass's atoms and volume at 0 K. Springs kept the hot anions from pairing. So fast a quench leaves more disorder than a real glass has, and the composition may really crystallise or unmix.", "cell": "Number 6 of 6. One cell's values scatter about the glass's.", "atoms_in_the_cell": {"N": 28, "O": 31, "Si": 29, "Y": 10}, "structure": {"method": "A learned potential's quench, last relaxed in r²SCAN+rVV10 by our DFT code.", "cubic_cell_side_angstrom": 10.53, "positions_angstrom": {"N": [[8.11, 9.5, 1.83], [4.88, 9.23, 2.82], [7.33, 9.58, 6.51], [2.51, 0.09, 4.45], [0.3, 9.98, 8.41], [2.82, 2.76, 6.48], [4.64, 9.05, 7.51], [8.08, 9.5, 9.21], [3.75, 4.32, 8.78], [6.37, 0.86, 8.2], [2.06, 5.45, 6.58], [9.71, 6.42, 10.07], [1.76, 8.31, 6.82], [9.43, 7.93, 7.06], [2.58, 0.39, 7.03], [4.54, 7.24, 9.67], [10.13, 7.53, 2.23], [0.12, 3.67, 6.4], [10.27, 10.16, 5.71], [4.63, 6.32, 6.98], [1.9, 6.82, 0.69], [8.57, 5.61, 5.73], [5.37, 10.32, 0.09], [3.01, 7.12, 4.62], [8.64, 8.26, 4.44], [6.85, 5.53, 0.02], [1.07, 3.08, 1.79], [7.97, 0.51, 4.28]], "O": [[0.14, 10.23, 3.02], [1.7, 4.15, 4.2], [0.43, 8.99, 0.47], [2.54, 9.03, 9.39], [5.16, 2.67, 0.28], [4.15, 2.24, 4.33], [8.0, 3.19, 5.96], [0.35, 6.87, 5.03], [2.18, 8.85, 2.45], [6.13, 3.57, 3.37], [9.66, 3.88, 3.83], [6.83, 7.41, 8.12], [8.94, 4.05, 0.62], [3.62, 0.64, 2.02], [4.09, 1.73, 8.87], [3.77, 4.03, 2.18], [6.32, 1.03, 2.38], [0.95, 3.24, 9.26], [1.42, 0.78, 10.47], [4.97, 0.56, 5.86], [7.05, 7.32, 2.37], [5.45, 3.22, 6.94], [4.56, 6.6, 2.15], [8.75, 1.71, 1.97], [7.29, 1.57, 10.27], [4.32, 4.88, 4.64], [5.68, 7.17, 4.57], [8.6, 4.65, 8.61], [2.24, 6.52, 8.72], [0.59, 1.85, 4.35], [9.23, 1.54, 8.68]], "Si": [[1.13, 9.9, 9.78], [0.77, 0.26, 4.46], [1.8, 7.0, 5.75], [3.26, 5.58, 7.81], [5.16, 7.54, 8.1], [0.55, 3.17, 3.35], [5.17, 0.05, 1.71], [3.34, 1.17, 5.66], [9.3, 7.08, 5.51], [5.81, 10.29, 7.04], [9.27, 4.08, 5.43], [0.21, 9.09, 7.03], [7.94, 0.45, 2.6], [8.51, 9.82, 5.23], [8.01, 8.61, 7.79], [8.45, 5.25, 10.16], [2.86, 7.43, 9.94], [8.48, 8.14, 2.75], [4.52, 3.64, 3.58], [5.56, 1.31, 9.74], [1.71, 3.94, 5.85], [2.93, 9.4, 7.49], [3.26, 9.9, 3.1], [7.91, 0.67, 8.99], [5.52, 7.6, 2.99], [4.41, 6.41, 5.22], [0.58, 8.96, 2.17], [0.19, 7.09, 0.63], [4.07, 2.98, 7.77]], "Y": [[6.8, 8.43, 0.13], [2.5, 5.89, 2.76], [0.68, 1.66, 7.63], [6.47, 2.04, 5.01], [6.99, 4.81, 7.21], [4.84, 5.16, 0.25], [7.11, 3.12, 1.41], [10.09, 2.27, 0.28], [0.25, 5.07, 8.35], [2.8, 2.44, 0.51]]}}, "density": {"method": "The volume that VASP's r²SCAN+rVV10 gave after the learned potential's quench.", "known_error": "It was 4% from the measured density (root mean square) in 45 oxide glasses and dense films.", "g_per_cm3": 3.69}, "thermal_conductivity": {"method": "Calculated by the harmonic theory of Allen and Feldman, in r²SCAN+rVV10 without spin, by our plane-wave PAW DFT code. That relaxed the cell's atoms again at its volume, to 0.003 eV/Å, and found its force constants by perturbation theory, at 500 eV and Γ. They were interpolated to 4×4×4 wavevectors, with the long-ranged forces of the Born charges. A mode's diffusivity sums its couplings to the others by the heat flux, and we gave that sum's delta function a Gaussian's standard deviation of 1.6 meV, which is four spacings of the lower half of the modes. The modes have Bose–Einstein statistics, and the structure is frozen at every temperature. Anharmonicity, the long free paths of sound waves, any electrons' heat and a film's interfaces are left out.", "known_error": "It usually reads low, and it failed its check on films. For about 55 bulk oxide glasses at room temperature, it gave a median 0.8 of the measured value, and 0.65 to 1.1 for eight in ten. About a quarter of those were measured as diffusivities, which we multiplied by our own heat capacities. For 19 oxide and nitride films the median was 0.8 too, but that range was 0.5 to 1.6, and it predicted the changes between one laboratory's films no better than assuming none. In–Zn and In–Ga–Zn oxides read 0.45 to 0.75, and no oxide of Hf or Zr could be checked. Other temperatures are nearly unchecked, and the cold values can be much lower still, as Si₃N₄'s was at 100 K.", "at_300_k_w_per_m_k": 0.907, "along_x_y_and_z_at_300_k_w_per_m_k": [0.979, 0.878, 0.863], "by_temperature_w_per_m_k": {"100 K": 0.38, "150 K": 0.573, "200 K": 0.717, "250 K": 0.825, "300 K": 0.907, "400 K": 1.02, "500 K": 1.08, "600 K": 1.13}}, "dielectric_response": {"method": "Perturbation theory in r²SCAN+rVV10 by our DFT code, on a shifted 2×2×2 mesh, with the ions' part from the harmonic modes at Γ. One soft mode can dominate that part in a cell.", "known_error": "These weren't themselves checked against measurements. In 356 oxide cells both constants were a median 2% above those of a method in VASP, whose static constant erred by about 25% against measured oxides. That one was 1.6 to 1.8 times too high for five of nine films with much La or Zr, and only 0.4 to 0.6 of the four highest measured constants, those of Nb₂O₅, SrTa₂O₆, LaLuO₃ and a bismuth borate.", "electronic_dielectric_constant": 3.74, "static_dielectric_constant": 10.8, "mean_born_charges_e": {"N": -2.41, "O": -2.08, "Si": 3.28, "Y": 3.68}}, "run_times": ["r²SCAN+rVV10 relaxation, perturbation theory with a field and Allen–Feldman sums in our DFT code (98 atoms): 411 s on 16 vCPUs (AMD EPYC)."]}